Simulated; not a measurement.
{"formula": "Ga8As7N", "space_group": "F-43m", "property": "surface energy and work function", "of": {"face": "(1 1 1)", "terminations": ["3 Ga, with 4 As at 0.81 Å beneath it as cut", "Ga, with As3N at 2.12 Å beneath it as cut"]}, "method": {"name": "r²SCAN on a slab", "program": "dft", "known_error": "In our r²SCAN tests, work functions were 0.2 eV too low on average and up to 0.7 (37 faces of 16 crystals), and five elements' mean surface energies within 21% of measurement; compounds' are untested."}, "notes": ["The surface stress is rough: in our test on one face of a metal, it went from 0.8 to 1.9 N/m with the mesh and the thickness.", "The cut breaks 11.3 Ga–As (2.39 to 2.49 Å) bonds per nm², for the two new faces together.", "The slab's two sides differ, so its energy and stress are their means, and any pair of numbers is in the order of the terminations.", "The slab is bare and stoichiometric. A learned potential (PET-OMat) chose its cut and starting positions, from which r²SCAN relaxed it, with its middle held. A reconstruction may have been missed, and no other thickness was tried."], "caution": "The crystal's structure or ground state is in some doubt; see the notes after the results.", "structure": {"cell": {"a": 11.057}, "sites": [["Ga", "16e", 0.1259, 0.1259, 0.1259], ["Ga", "16e", 0.6107, 0.6107, 0.6107], ["As", "4a", 0, 0, 0], ["As", "24g", 0.501, 0.25, 0.25], ["N", "4b", 0.5, 0.5, 0.5]], "relaxed_in": "r²SCAN", "starting_structure": "an ordered model of a disordered alloy, made by putting other elements into a structure from the Materials Project or the Crystallography Open Database and relaxing it with the learned potential PET-OMat", "slab": {"atoms": 32, "thickness_A": 12.8, "surface_cell": {"a": 7.82, "b": 7.82, "gamma": 120.0}}}, "values": {"mean_surface_energy_J_per_m2": 0.99, "work_function_eV": [4.34, 5.6], "mean_tensile_surface_stress_averaged_over_directions_N_per_m": 1.3, "outer_atoms_move_out_from_slab_middle_A": [{"Ga": -0.57}, {"Ga": -0.43}]}, "ground_state": {"method": "r²SCAN", "program": "dft", "energy_above_hull_meV_per_atom": 135, "magnetic_order": "none"}, "notes_on_the_results": {"notes": ["Another cut of this face gives 1.02 J/m², as the mean of its two sides.", "The remaining notes are on the crystal's structure and ground state.", "The ground state's bands, in r²SCAN, touch or overlap only slightly, and that functional can close a real gap."]}, "run_times": {"this_property": ["The learned potential PET-OMat, first guess at the structure, which DFT may not use (16 atoms): 12 s on 4 vCPUs (AMD EPYC).", "The learned potential PET-OMat, screening and relaxations of candidate slabs, 3 runs (at most 112 atoms): from 79 s (1 face) to 2.6 min (7 faces) on 16 vCPUs (AMD EPYC), summing to 5.7 min.", "r²SCAN relaxation in a fixed cell, 5 runs (cell with vacuum): from 33 s (32 atoms, 25 k-points, 6 steps) to 3.3 min (64 atoms, 15 k-points, 8 steps) on 16 vCPUs (AMD EPYC), summing to 8.6 min.", "r²SCAN single point, 8 runs: from 26 s (32 atoms, 49 k-points, cell with vacuum) to 2.5 min (32 atoms, 308 k-points) on 16 vCPUs (AMD EPYC), summing to 11 min.", "r²SCAN single point (16 atoms, 539 k-points): 2.8 min on 4 vCPUs (AMD EPYC).", "r²SCAN single point with band energies, 3 runs (cell with vacuum): from 77 s (32 atoms, 49 k-points, bands at 16 k-points) to 1.8 min (32 atoms, 49 k-points, bands at 20 k-points) on 16 vCPUs (AMD EPYC), summing to 5.0 min.", "Together these used 8.3 vCPU-hours.", "These runs were for 5 cuts of its faces together."]}}